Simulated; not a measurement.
{"formula": "Al2O3", "crystal": "Al2O3", "space_group": "R-3c", "property": "how much a point defect lowers the lattice thermal conductivity", "of": {"defect": "F on O's site", "site": "18e (0.3063, 0, 0.25)", "charge": -1, "unpaired_electrons": 0, "guest's_distance_from_that_site_in_r²SCAN_Å": 1.15, "masses_amu": {"F": 19.0, "O": 16.0}, "1e20_per_cm3_as_percent_of_the_atoms": 0.085}, "series": ["Defects on O's site in Al2O3, at a charge of −1, as scatterers of heat", "F on O's site in Al2O3, at each charge, as a scatterer of heat", "F on O's site in different crystals, at a charge of −1, as a scatterer of heat"], "method": {"programs": "VASP 6.6.1 for the forces, phono3py 4.13 for three-phonon scattering and the Boltzmann equation, FourPhonon 1.3 for four-phonon scattering, and our own scripts for the sum over the three lowest branches, isotope scattering (by Tamura's formula), relaxations, force constants and T-matrix", "steps": ["The defect's spin and starting structure were taken from a separate search of ours in VASP, among several structures. By that search's energies in r²SCAN, set against HSE06's band edges, this is its stable charge for Fermi levels from 7.67 to 8.11 eV above the valence-band top, in a gap of 8.11 eV.", "It was relaxed in r²SCAN in supercells of 80 and 160 sites, and from r²SCAN's structure in HSE06 and in PBEsol in 80, each at that method's own lattice constants, in a uniform background charge. Its distances and stretching constants are given for the large supercell in r²SCAN, and for the small one in the other two.", "In each of those, force constants were calculated for the guest and its first neighbours, and for any far-moved or spin-bearing atoms and their neighbours, by moves of ±0.02 Å, with symmetry used for equivalent atoms. In r²SCAN's small supercell that was done for the nearest 21 atoms, out to about the second neighbours, and every method takes the outer ones' part from there. HSE06 and PBEsol take the change from the small supercell to the large one from r²SCAN. Further out, to about 8 Å, the change in the force constants comes from the defect's strain and the pure crystal's third-order constants.", "Each phonon's rate of scattering is the T-matrix's, which holds to all orders for one defect in an endless crystal (after Mingo and others, 2010). It's averaged over the defect's orientations, multiplied by the concentration, and added to the phonon's other rates. A rate that is given for a frequency is a weighted mean over the phonons within about 12% of it, each scaled to it as the fourth power (or within about 20% and as the square, for the pure crystal's). So near a sharp resonance it can be far from the rate at that very frequency. Mass and bonds interfere, so their separate parts don't add up to the whole. A resonance here is a frequency at which one scattering channel's phase shift rises through an odd multiple of π/2, where that channel scatters as strongly as it can. It may be sharp or very broad, and is counted only if the shift goes on by at least 0.1π before it falls back. The shifts are found with the crystal's spectrum smoothed over about 0.2% of its highest frequency, so a resonance that needs a sharper feature of that spectrum, such as a flat band's edge, isn't counted. In 200 tests on coarser grids of frequencies and wavevectors, 96% gave the same result within 3%. In the others the lowest resonance moved by up to 60%, or was found on only one grid.", "The pure crystal was relaxed in each method, at 0 K and with no thermal expansion. HSE06's was relaxed in r²SCAN with the hybrid's change in the forces and stress added, as found in a supercell of 80 atoms.", "Its harmonic force constants come from moving each atom by ±0.02 Å, in r²SCAN in a supercell of 160 atoms. HSE06's and PBEsol's are those, plus the method's own difference from r²SCAN in 80 atoms. Each supercell has one k-point, away from Γ, and a cutoff of 420 eV. The dipoles' long-range part has VASP's Born charges in PBEsol, and the electronic permittivity in r²SCAN from our DFT code. It's multiplied by 1.01 in HSE06 and 0.92 in PBEsol, as fitted to their distant force constants.", "Its third- and fourth-order constants were fitted to the forces in small, randomly shaken supercells, in r²SCAN and in PBEsol. HSE06 has no fit of its own. It takes r²SCAN's, with the third order multiplied by 0.99, the ratio of the two methods' cubic forces in one shaken supercell.", "The conductivity is the lattice's alone, with three-phonon, four-phonon and natural isotope scattering, and is a mean over directions unless one is named. Relaxation times were summed over a mesh of 2,535 wavevectors, except in the three lowest branches, which our own script summed over 6,000 distinct ones that crowd towards Γ. There the three- and four-phonon rates are interpolated, with the three-phonon ones near Γ calculated on meshes two and four times as fine. For longer waves than were calculated, both are taken to fall as the square of the frequency. What the full solution of the Boltzmann equation adds to the relaxation times' result was taken from a mesh of 441 wavevectors, and the tunnelling between branches was added."], "known_error": "This method missed our pass mark against measurements at 300 K. For 11 impurities that give few free carriers, r²SCAN's added thermal resistivity is typically off by a factor of 1.6, either way, where the mark was 1.5. The worst three are off by 2.5 to 3, and the conductivity itself typically by 22%. Of 21 pairs of their samples that differ clearly, 15 are in the right order. A twelfth impurity gave no result. No oxide is in that check. It's much worse for dopants that give free carriers. For five in Si, 3C-SiC and GaN, the measured added resistivity is typically four times r²SCAN's, and can be far more, probably because the carriers' own scattering is left out. So these values aren't those of a crystal with that many free carriers. The change in the force constants is cut off beyond the nearest atoms, in every method alike. Against r²SCAN's own forces for a frozen sound wave, on ten dopants, that put the bonds' part of the scattering off by about 10% in the middle of the acoustic band, and by a typical factor of 1.5 (2.7 at worst) at the lowest frequencies tested, either way. Against published calculations of 12 defects, r²SCAN's added resistivity is within 40% for nine. For three shallow dopants it's about two to four times smaller than theirs, which we haven't explained."}, "results": {"r²SCAN": {"mean_conductivity_at_300_K_without_free_carriers_W_per_m_K": {"pure": 38.8, "1e17 per cm³": 38.8, "1e18 per cm³": 38.6, "1e19 per cm³": 36.4, "1e20 per cm³": 25.8, "1e21 per cm³": 10.8}, "defects_per_cm3_that_lower_it_by": {"a tenth": 1.7e+19, "half": 2.4e+20}, "with_1e20_defects_per_cm3": {"fall_at_300_K_percent": 34, "added_thermal_resistivity_at_300_K_m_K_per_kW": 13, "conductivity_at_300_K_with_part_of_the_scattering_W_per_m_K": {"the change of mass alone": 38.8, "the change of the bonds alone": 25.9}, "other_conductivities_W_per_m_K": {"across c, at 300 K": {"pure": 38.9, "with_defects": 26.0}, "along c, at 300 K": {"pure": 38.7, "with_defects": 25.3}, "at 200 K": {"pure": 76.0, "with_defects": 38.6}, "at 400 K": {"pure": 26.5, "with_defects": 19.8}, "at 600 K": {"pure": 16.7, "with_defects": 14.0}, "with boundaries that limit free paths to 20 nm, at 300 K": {"pure": 13.3, "with_defects": 10.6}, "with boundaries that limit free paths to 100 nm, at 300 K": {"pure": 22.5, "with_defects": 15.6}, "with boundaries that limit free paths to 1000 nm, at 300 K": {"pure": 32.2, "with_defects": 20.6}}, "below_which_half_of_the_heat_is_carried_by_relaxation_times_at_300_K": {"frequency_THz": {"pure": 5.1}, "free_path_nm": {"pure": 53}}, "mean_scattering_rates_of_phonons_at_300_K_per_ns": {"2 THz": {"by_the_defects": 12, "by_their_mass_alone": 0.00085, "by_their_bonds_alone": 12, "in_the_pure_crystal": 33}, "3 THz": {"by_the_defects": 300, "by_their_mass_alone": 0.0043, "by_their_bonds_alone": 290, "in_the_pure_crystal": 75}, "4 THz": {"by_the_defects": 120, "by_their_mass_alone": 0.014, "by_their_bonds_alone": 110, "in_the_pure_crystal": 130}, "6 THz": {"by_the_defects": 170, "by_their_mass_alone": 0.08, "by_their_bonds_alone": 180, "in_the_pure_crystal": 260}, "8 THz": {"by_the_defects": 140, "by_their_mass_alone": 0.22, "by_their_bonds_alone": 140, "in_the_pure_crystal": 360}, "12 THz": {"by_the_defects": 170, "by_their_mass_alone": 5.8, "by_their_bonds_alone": 170, "in_the_pure_crystal": 350}}}, "lowest_resonance": {"frequency_THz": 3.1}, "the_guest's_neighbours": [{"to": "1 Al", "distance_Å": 1.74, "stretching_constant_eV_per_Å2": 14.1}, {"to": "1 Al", "distance_Å": 1.91, "stretching_constant_eV_per_Å2": 3.2}, {"to": "1 O", "distance_Å": 2.22, "stretching_constant_eV_per_Å2": 8.2}, {"to": "1 O", "distance_Å": 2.26, "stretching_constant_eV_per_Å2": 7.6}, {"to": "1 O", "distance_Å": 2.32, "stretching_constant_eV_per_Å2": 5.6}, {"to": "1 Al", "distance_Å": 2.43, "stretching_constant_eV_per_Å2": 0.2}, {"to": "1 Al", "distance_Å": 2.89, "stretching_constant_eV_per_Å2": 0.9}], "O's_neighbours_in_the_pure_crystal": [{"to": "2 Al", "distance_Å": 1.85, "stretching_constant_eV_per_Å2": 6.7}, {"to": "2 Al", "distance_Å": 1.97, "stretching_constant_eV_per_Å2": 1.5}], "principal_stiffnesses_against_moving_that_atom_alone_eV_per_Å2": {"F": [8.2, 11.1, 21.6], "O in the pure crystal": [12.8, 19.9, 25.5]}}, "HSE06": {"mean_conductivity_at_300_K_without_free_carriers_W_per_m_K": {"pure": 36.7, "1e17 per cm³": 36.6, "1e18 per cm³": 36.4, "1e19 per cm³": 34.4, "1e20 per cm³": 24.5, "1e21 per cm³": 10.3}, "defects_per_cm3_that_lower_it_by": {"a tenth": 1.7e+19, "half": 2.5e+20}, "with_1e20_defects_per_cm3": {"fall_at_300_K_percent": 33, "added_thermal_resistivity_at_300_K_m_K_per_kW": 14, "conductivity_at_300_K_with_part_of_the_scattering_W_per_m_K": {"the change of mass alone": 36.6, "the change of the bonds alone": 24.6}, "other_conductivities_W_per_m_K": {"across c, at 300 K": {"pure": 36.7, "with_defects": 24.7}, "along c, at 300 K": {"pure": 36.6, "with_defects": 24.1}, "at 200 K": {"pure": 71.3, "with_defects": 36.5}, "at 400 K": {"pure": 25.2, "with_defects": 18.9}, "at 600 K": {"pure": 15.9, "with_defects": 13.3}, "with boundaries that limit free paths to 20 nm, at 300 K": {"pure": 12.9, "with_defects": 10.3}, "with boundaries that limit free paths to 100 nm, at 300 K": {"pure": 21.5, "with_defects": 15.1}, "with boundaries that limit free paths to 1000 nm, at 300 K": {"pure": 30.5, "with_defects": 19.7}}, "below_which_half_of_the_heat_is_carried_by_relaxation_times_at_300_K": {"frequency_THz": {"pure": 5.1}, "free_path_nm": {"pure": 51}}, "mean_scattering_rates_of_phonons_at_300_K_per_ns": {"2 THz": {"by_the_defects": 16, "by_their_mass_alone": 0.00087, "by_their_bonds_alone": 16, "in_the_pure_crystal": 35}, "3 THz": {"by_the_defects": 340, "by_their_mass_alone": 0.0045, "by_their_bonds_alone": 340, "in_the_pure_crystal": 80}, "4 THz": {"by_the_defects": 99, "by_their_mass_alone": 0.014, "by_their_bonds_alone": 91, "in_the_pure_crystal": 140}, "6 THz": {"by_the_defects": 170, "by_their_mass_alone": 0.082, "by_their_bonds_alone": 180, "in_the_pure_crystal": 280}, "8 THz": {"by_the_defects": 140, "by_their_mass_alone": 0.21, "by_their_bonds_alone": 150, "in_the_pure_crystal": 380}, "12 THz": {"by_the_defects": 170, "by_their_mass_alone": 5.6, "by_their_bonds_alone": 170, "in_the_pure_crystal": 380}}}, "lowest_resonance": {"frequency_THz": 3.0}, "the_guest's_neighbours": [{"to": "1 Al", "distance_Å": 1.74, "stretching_constant_eV_per_Å2": 13.3}, {"to": "1 Al", "distance_Å": 1.92, "stretching_constant_eV_per_Å2": 3.0}, {"to": "1 O", "distance_Å": 2.22, "stretching_constant_eV_per_Å2": 8.1}, {"to": "1 O", "distance_Å": 2.26, "stretching_constant_eV_per_Å2": 7.5}, {"to": "1 O", "distance_Å": 2.3, "stretching_constant_eV_per_Å2": 5.8}, {"to": "1 Al", "distance_Å": 2.4, "stretching_constant_eV_per_Å2": 0.0}, {"to": "1 Al", "distance_Å": 2.89, "stretching_constant_eV_per_Å2": 0.7}], "O's_neighbours_in_the_pure_crystal": [{"to": "2 Al", "distance_Å": 1.85, "stretching_constant_eV_per_Å2": 6.4}, {"to": "2 Al", "distance_Å": 1.97, "stretching_constant_eV_per_Å2": 1.4}], "principal_stiffnesses_against_moving_that_atom_alone_eV_per_Å2": {"F": [8.0, 10.8, 21.0], "O in the pure crystal": [12.7, 19.8, 25.4]}}, "PBEsol": {"mean_conductivity_at_300_K_without_free_carriers_W_per_m_K": {"pure": 35.9, "1e17 per cm³": 35.9, "1e18 per cm³": 35.7, "1e19 per cm³": 33.7, "1e20 per cm³": 24.0, "1e21 per cm³": 10.3}, "defects_per_cm3_that_lower_it_by": {"a tenth": 1.7e+19, "half": 2.5e+20}, "with_1e20_defects_per_cm3": {"fall_at_300_K_percent": 33, "added_thermal_resistivity_at_300_K_m_K_per_kW": 14, "conductivity_at_300_K_with_part_of_the_scattering_W_per_m_K": {"the change of mass alone": 35.8, "the change of the bonds alone": 24.1}, "other_conductivities_W_per_m_K": {"across c, at 300 K": {"pure": 36.1, "with_defects": 24.3}, "along c, at 300 K": {"pure": 35.5, "with_defects": 23.4}, "at 200 K": {"pure": 69.5, "with_defects": 36.0}, "at 400 K": {"pure": 24.7, "with_defects": 18.5}, "at 600 K": {"pure": 15.6, "with_defects": 13.0}, "with boundaries that limit free paths to 20 nm, at 300 K": {"pure": 12.7, "with_defects": 10.1}, "with boundaries that limit free paths to 100 nm, at 300 K": {"pure": 21.2, "with_defects": 14.8}, "with boundaries that limit free paths to 1000 nm, at 300 K": {"pure": 29.9, "with_defects": 19.3}}, "below_which_half_of_the_heat_is_carried_by_relaxation_times_at_300_K": {"frequency_THz": {"pure": 5.0}, "free_path_nm": {"pure": 49}}, "mean_scattering_rates_of_phonons_at_300_K_per_ns": {"2 THz": {"by_the_defects": 12, "by_their_mass_alone": 0.00096, "by_their_bonds_alone": 12, "in_the_pure_crystal": 36}, "3 THz": {"by_the_defects": 300, "by_their_mass_alone": 0.005, "by_their_bonds_alone": 300, "in_the_pure_crystal": 81}, "4 THz": {"by_the_defects": 210, "by_their_mass_alone": 0.016, "by_their_bonds_alone": 190, "in_the_pure_crystal": 140}, "6 THz": {"by_the_defects": 150, "by_their_mass_alone": 0.099, "by_their_bonds_alone": 160, "in_the_pure_crystal": 280}, "8 THz": {"by_the_defects": 140, "by_their_mass_alone": 0.25, "by_their_bonds_alone": 140, "in_the_pure_crystal": 360}, "12 THz": {"by_the_defects": 170, "by_their_mass_alone": 4.7, "by_their_bonds_alone": 170, "in_the_pure_crystal": 380}}}, "lowest_resonance": {"frequency_THz": 3.0}, "the_guest's_neighbours": [{"to": "1 Al", "distance_Å": 1.76, "stretching_constant_eV_per_Å2": 12.0}, {"to": "1 Al", "distance_Å": 1.96, "stretching_constant_eV_per_Å2": 2.3}, {"to": "1 O", "distance_Å": 2.22, "stretching_constant_eV_per_Å2": 7.8}, {"to": "1 O", "distance_Å": 2.28, "stretching_constant_eV_per_Å2": 6.0}, {"to": "1 O", "distance_Å": 2.29, "stretching_constant_eV_per_Å2": 6.4}, {"to": "1 Al", "distance_Å": 2.37, "stretching_constant_eV_per_Å2": 0.1}, {"to": "1 Al", "distance_Å": 2.91, "stretching_constant_eV_per_Å2": 0.8}], "O's_neighbours_in_the_pure_crystal": [{"to": "2 Al", "distance_Å": 1.86, "stretching_constant_eV_per_Å2": 6.4}, {"to": "2 Al", "distance_Å": 1.97, "stretching_constant_eV_per_Å2": 1.6}], "principal_stiffnesses_against_moving_that_atom_alone_eV_per_Å2": {"F": [7.5, 9.1, 18.9], "O in the pure crystal": [11.6, 18.5, 23.9]}}}, "agreement": "At 300 K, 1e20 of these defects per cm³ lower the mean conductivity by 34% in r²SCAN, 33% in HSE06 and 33% in PBEsol. So the methods agree closely on the added resistivity, whose largest value is 1.05 times the smallest. Beside that of the O that it replaces, the guest's mean stiffness is 30% lower in r²SCAN, 31% lower in HSE06 and 34% lower in PBEsol. In every method the change of the bonds alone scatters more than that of mass. The lowest resonance is at 3.1 THz in r²SCAN, 3.0 THz in HSE06 and 3.0 THz in PBEsol.", "structure": {"host": {"cell_in_Å": {"r²SCAN": {"a": 4.754, "c": 12.98}, "HSE06": {"a": 4.751, "c": 12.973}, "PBEsol": {"a": 4.773, "c": 13.008}}, "sites_in_r²SCAN": [["Al", "12c", 0.0, 0.0, 0.1482], ["O", "18e", 0.3063, 0.0, 0.25]], "starting_structure": "a measured one from the Crystallography Open Database"}, "the_guest's_place_in_r²SCAN_as_fractions_of_the_cell": [0.535, 0.173, 0.296], "nearby_atoms_in_r²SCAN_in_Å_from_the_guest_with_x_along_a_and_y_in_the_plane_of_a_and_b": [["F", 0.0, 0.0, 0.0], ["Al", 0.34, 0.8, -1.5], ["Al", -0.01, -1.91, -0.08], ["O", 1.1, -0.83, 1.74], ["O", 2.05, 0.63, -0.7], ["O", -1.47, 0.78, 1.61], ["O", -0.49, 2.25, -0.64], ["Al", -2.21, -0.74, 0.7], ["Al", 0.23, 0.64, 2.39], ["O", 1.83, -1.93, -0.61], ["Al", 2.6, -0.73, 0.74], ["O", 1.16, 2.03, 1.55], ["O", -1.21, -2.06, 1.54], ["Al", -2.06, -0.78, -1.87], ["Al", -2.12, 2.04, 0.25], ["O", -2.86, 0.55, -0.58], ["O", 0.98, -0.57, -2.77], ["O", -1.18, 0.67, -2.74]]}, "notes": {"on all the methods": ["These values are for this defect alone, spread at random, with no clusters or precipitates. The higher concentrations may be far more than the crystal can dissolve.", "A charged defect comes with free carriers or with other defects that balance its charge, and their own scattering is left out, as is any heat that carriers conduct. For a shallow dopant, the free carriers can scatter more than the dopant does.", "The charge's pull on the ions is included only within the supercell. In 16 tests in r²SCAN, carrying it on to 11 Å by Coulomb's law typically raised the added resistivity by about 10% (from −4 to +21%), so it's probably a little low here, unless other charges screen that pull. The rates at the lowest frequencies typically rose by half, and at most nearly threefold, while some others fell. In 56 more tests it moved the lowest resonance by over 10% in about a tenth, and at most by a factor of two.", "In r²SCAN the guest has moved 1.1 Å off the site of the O that it replaces, so it isn't a plain substitution, and is more like an interstitial beside a vacancy.", "Spin–orbit coupling is left out.", "In r²SCAN, the added resistivity at 1e20 per cm³ changes by 0.19% without the finest mesh of wavevectors, by relaxation times, and by 7% if the second neighbours' own force constants come from the strain alone.", "One of the pure crystal's shear moduli can be found from its long waves in two ways, which elasticity requires to agree. As speeds of sound, they differ by 7% in r²SCAN, probably from errors in the supercell's most distant force constants. ", "The pure crystal's own force constants and scattering rates were calculated once beforehand, in 304 core-hours, which the runs below leave out.", "VASP prints its BRMIX warning once in a charged cell's first, rough run, since that starts from neutral atoms' density. That one is harmless."]}, "run_times": ["r²SCAN relaxation in VASP, 2 runs (80 to 160 atoms): 719 to 1,174 s each on 16 vCPUs (AMD EPYC, Intel Xeon).", "r²SCAN force constants in VASP, 8 runs (80 to 160 atoms): 919 to 2,232 s each on 16 vCPUs (AMD EPYC, Intel Xeon).", "the change in the force constants, and the supercell's stability, 4 runs: 2 to 3 s each on 4 vCPUs (AMD EPYC, Intel Xeon).", "the T-matrix, and the Boltzmann equation in phono3py, 3 runs: 180 to 275 s each on 16 vCPUs (AMD EPYC, Intel Xeon).", "the scattering's phase shifts, for any resonances, 3 runs: 91 to 101 s each on 16 vCPUs (AMD EPYC).", "HSE06 relaxation in VASP (80 atoms): 956 s on 16 vCPUs (AMD EPYC).", "HSE06 force constants in VASP, 4 runs (80 atoms): 1,361 to 3,203 s each on 16 vCPUs (AMD EPYC, Intel Xeon).", "PBEsol relaxation in VASP (80 atoms): 207 s on 16 vCPUs (AMD EPYC).", "PBEsol force constants in VASP (80 atoms): 1,262 s on 16 vCPUs (AMD EPYC)."]}